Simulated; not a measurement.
{"formula": "Pb4LaSb3O13", "space_group": "R3m", "property": "Mössbauer parameters", "of": {"nucleus": "121Sb"}, "method": {"name": "r²SCAN", "program": "dft", "known_error": "In our tests its isomer shifts missed 16 measured ones by 0.5 mm/s on average, and its quadrupole couplings missed 83 measured ones of various elements, three of them Sb's, by 10% in the median."}, "notes": ["The parameters are for atoms at rest. Velocities are for the γ ray of 37.13 keV. The coupling is eQVzz, for the ground level's tabulated quadrupole moment Q of −543 mb (Stone, IAEA, INDC(NDS)-0833, 2021).", "The isomer shift is against InSb, from the density at the nucleus by a straight line that is fitted to the measured shifts of 16 sites. In our tests that line put InSb itself at +0.47 mm/s, and not at zero. How well it ranks similar crystals hasn't been tested.", "Spin–orbit coupling is left out, which can move the gradients at and beside Pb and Sb. In our tests it moved some heavy elements' by next to nothing, and Bi's in Bi₂Se₃ by over half.", "The remaining notes are on the crystal's structure and ground state.", "The gap in r²SCAN is typically 20 to 30% too narrow, by our tests.", "With spin–orbit coupling a gap in r²SCAN is usually too narrow, so it needn't be nearer the real one than the gap without."], "structure": {"cell": {"a": 7.625, "c": 18.889}, "sites": [["Pb", "3a", 0, 0, 0], ["Pb", "9b", 0.1633, 0.8367, 0.8287], ["La", "3a", 0, 0, 0.4972], ["Sb", "9b", 0.1674, 0.8326, 0.3325], ["O", "3a", 0, 0, 0.8797], ["O", "9b", 0.1312, 0.8688, 0.6751], ["O", "9b", 0.1619, 0.8381, 0.4372], ["O", "9b", 0.1801, 0.8199, 0.2302], ["O", "9b", 0.2036, 0.7964, 0.9948]], "relaxed_in": "r²SCAN", "starting_structure": "a guess, made by putting other elements into another crystal's structure, and relaxing or resizing it with learned potentials"}, "values": {"sites": {"Sb": {"isomer_shift_mm_per_s": 8.26, "quadrupole_coupling_mm_per_s": 5.09, "Vzz_1e21_V_per_m2": -11.6, "asymmetry": 0.14, "Vzz_axis": "along c (towards a neighbouring O)"}}}, "ground_state": {"method": "r²SCAN", "program": "dft", "energy_above_hull_meV_per_atom": 3, "magnetic_order": "none"}, "notes_on_the_results": {"notes": ["By Löwdin's projections, Sb's valence shell holds 0.99 s and 1.77 p electrons, of which the p orbital along the axis of Vzz holds 0.60 electrons, and the two across it 0.58 each on average. These counts move charge from anions to cations, so they compare only between sites with like neighbours, and to about 0.03 electron. In our tests an imbalance of under 0.2 electron followed the gradient poorly. In a few test crystals an s electron was worth about −19 mm/s of shift, and a p electron +1."]}, "run_times": {"this_property": ["r²SCAN single point with electric field gradients (21 atoms, 5×5×5 k-mesh): 22 s on 4 vCPUs (AMD EPYC).", "r²SCAN single point (21 atoms, 5×5×5 k-mesh): 45 s on 4 vCPUs (Intel Xeon).", "Together these used 4.5 vCPU-minutes."]}}